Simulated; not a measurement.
{"formula": "AgCuF4", "space_group": "C2/c", "property": "Bader charges", "method": {"name": "r²SCAN+U (U = 3 eV on Cu), with Bader's analysis of the density", "program": "our DFT code", "known_error": "In our tests on over 100 crystals, our DFT code's and VASP's mean charges of an element differed by 0.01 e in the median, and by about 0.3 e at most, in perchlorates, where our DFT code's match a calculation with all the electrons."}, "notes": ["A Bader charge is not an oxidation state: in a salt it's usually smaller, and in an alloy it also counts how the atoms share the space.", "Our own script averages the atoms' charges, and gives any maximum of the density on a bond between two like atoms of a non-metal or metalloid to those atoms.", "The remaining notes are on the crystal's structure and ground state.", "r²SCAN+U can choose the wrong magnetic order, or give one to a crystal that really has none.", "Where Cu is beyond divalent, the gap and the moments can be false: r²SCAN with a U gave both to LaCuO₃, whose films are paramagnetic metals (Wang et al., arXiv:2504.07369, 2025)."], "caution": "The crystal's structure or ground state is in some doubt; see the notes after the results.", "structure": {"cell": {"a": 7.22, "b": 10.409, "c": 5.261, "beta": 132.47}, "sites": [["Ag", "4e", 0, 0.1307, 0.25], ["Cu", "4e", 0, 0.6148, 0.25], ["F", "8f", 0.1473, 0.2623, 0.6629], ["F", "8f", 0.2314, 0.4931, 0.3178]], "relaxed_in": "r²SCAN+U (U = 3 eV on Cu)", "starting_structure": "a calculated one from the Alexandria database"}, "values": {"mean_charges_e": {"Ag": 1.3, "Cu": 1.45, "F": -0.69}, "mean_basin_volumes_Å3": {"Ag": 14.4, "Cu": 9.4, "F": 12.3}}, "ground_state": {"method": "r²SCAN+U", "program": "our DFT code", "energy_above_hull_meV_per_atom": 66, "magnetic_order": "ferrimagnetic"}, "notes_on_the_results": {"notes": ["The remaining notes are on the crystal's structure and ground state.", "The crystal has moments on Ag, which has no U, and in our tests on such compounds the gap in r²SCAN+U was typically a third of HSE06's."]}, "run_times": {"this_property": ["Our DFT code, r²SCAN+U single point with Bader charges (12 atoms, 245 k-points, spin-polarised): 20 s on 16 vCPUs (AMD EPYC)."]}}